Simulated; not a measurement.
{"formula": "RbVO(P2O7)", "space_group": "P2_1/c", "property": "band gap", "method": {"name": "HSE06, without phonons or spin–orbit coupling, but for the values that name the coupling", "program": "dft", "known_error": "In our tests on 25 oxides of early transition metals to which it gave 2 to 4 eV, HSE06 missed the measured gap, mostly an edge of absorption, by 0.4 eV on average, and was usually too wide."}, "notes": ["Coordinates of k are in the reciprocal axes of the conventional cell."], "caution": "The crystal's structure or ground state is in some doubt; see the notes after the results.", "values": {"band_gap_eV": 3.49, "gap_type": "direct", "valence_top_at": "Γ", "conduction_bottom_at": "Γ", "least_direct_gap_eV": 3.49, "band_gap_with_spin_orbit_eV": 3.49}, "structure": {"cell": {"a": 4.694, "b": 9.078, "c": 16.617, "beta": 91.62}, "sites": [["Rb", "4e", 0.1487, 0.1654, 0.4187], ["V", "4e", 0.1033, 0.0851, 0.1656], ["P", "4e", 0.3515, 0.0879, 0.7416], ["P", "4e", 0.4077, 0.7043, 0.9002], ["O", "4e", 0.0356, 0.0229, 0.8981], ["O", "4e", 0.0958, -0.0185, 0.7415], ["O", "4e", 0.1615, 0.739, 0.3459], ["O", "4e", 0.2846, 0.253, 0.2554], ["O", "4e", 0.3501, 0.1825, 0.0922], ["O", "4e", 0.3201, 0.6427, 0.9781], ["O", "4e", 0.4141, 0.5335, 0.7003], ["O", "4e", 0.4647, 0.0686, 0.6516]], "relaxed_in": "r²SCAN", "starting_structure": "a measured one from the Crystallography Open Database"}, "ground_state": {"method": "r²SCAN", "program": "dft", "energy_above_hull_meV_per_atom": 0, "band_gap_eV": 2.2, "magnetic_order": "none"}, "notes_on_the_results": {"notes": ["The conduction bands are as low at the zone-boundary point k = (0, 0.5, 0), to within 0.01 eV.", "Spin–orbit coupling doesn't change the gap in r²SCAN on this structure, and so is taken not to change HSE06's.", "The remaining notes are on the crystal's structure and ground state.", "Learned potentials relaxed some other structures of this formula and put them higher, and DFT didn't calculate them, so one may still be lower."]}, "run_times": {"this_property": ["HSE06 single point with band energies (48 atoms, 20 k-points, bands at 6 k-points): 44 s on 32 vCPUs (AMD EPYC).", "r²SCAN+SOC single point with band energies (48 atoms, 16 k-points, with a search for the band edges over many further k-points): 37 s on 16 vCPUs (AMD EPYC).", "Together these used 33 vCPU-minutes.", "Of these, the runs added for a study of the band edges with spin–orbit coupling (methods run: r²SCAN+SOC) used 9.9 vCPU-minutes.", "A calculation may also rest on runs that weren't added for it."]}}